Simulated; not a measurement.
{"formula": "Sr3ZnIn", "space_group": "Cmcm", "property": "Bader charges", "method": {"name": "r²SCAN, with Bader's analysis of the density", "program": "our DFT code", "known_error": "In our tests on over 100 crystals, our DFT code's and VASP's mean charges of an element differed by 0.01 e in the median, and by about 0.3 e at most, in perchlorates, where our DFT code's match a calculation with all the electrons."}, "notes": ["Sites are numbered by element in the order of the structure's list, and are given only where an element's atoms differ by 0.05 e or more.", "A Bader charge is not an oxidation state: in a salt it's usually smaller, and in an alloy it also counts how the atoms share the space.", "Our own script averages the atoms' charges, and gives any maximum of the density on a bond between two like atoms of a non-metal or metalloid to those atoms.", "Electrons between the atoms, as in an electride, count as an atom's unless the density has a maximum there."], "values": {"mean_charges_e": {"Sr": 1.13, "Zn": -1.42, "In": -1.97}, "charges_of_unlike_sites_e": {"Sr1": 1.09, "Sr2": 1.27, "Sr3": 1.04}, "mean_basin_volumes_Å3": {"Sr": 27.0, "Zn": 45.6, "In": 55.0}}, "structure": {"cell": {"a": 5.713, "b": 22.281, "c": 5.712}, "sites": [["Sr", "4c", 0, 0.0764, 0.25], ["Sr", "4c", 0, 0.2494, 0.25], ["Sr", "4c", 0, 0.4222, 0.25], ["Zn", "4c", 0, 0.6605, 0.25], ["In", "4c", 0, 0.8397, 0.25]], "relaxed_in": "r²SCAN", "starting_structure": "a calculated one from the Alexandria database"}, "ground_state": {"method": "r²SCAN", "program": "our DFT code", "energy_above_hull_meV_per_atom": 40, "magnetic_order": "none"}, "run_times": {"this_property": ["Our DFT code, r²SCAN single point with Bader charges (10 atoms, 280 k-points): 44 s on 4 vCPUs (AMD EPYC)."]}}